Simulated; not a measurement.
{"material": "amorphous Si₈₄Ba₁₆ oxide", "nominal_atomic_percent": {"Ba": 5.63, "O": 64.79, "Si": 29.58}, "how_its_cells_were_made": "The learned potential PET-MAD-S 1.6 cooled 6 melts of about 100 atoms (starting temperature 4100 to 4500 K) at 89 to 99 K/ps, with its pressure corrected to DFT's, to 45% of their starting temperature, and then to 300 K in a few ps. VASP, in r²SCAN+rVV10 without spin, then relaxed each glass's atoms and volume at 0 K. Springs kept the hot anions from pairing. So fast a quench leaves more disorder than a real glass has, and the composition may really crystallise or unmix.", "cell": "Number 3 of 6. One cell's values scatter about the glass's.", "atoms_in_the_cell": {"Ba": 6, "O": 64, "Si": 29}, "structure": {"method": "A learned potential's quench, last relaxed in r²SCAN+rVV10 by our DFT code.", "cubic_cell_side_angstrom": 11.37, "positions_angstrom": {"Ba": [[6.61, 4.59, 5.66], [0.61, 1.17, 3.57], [2.07, 5.01, 3.47], [1.49, 1.01, 7.66], [6.1, 0.35, 8.64], [1.54, 8.41, 6.01]], "O": [[2.88, 8.46, 2.24], [9.35, 3.88, 10.15], [11.12, 0.98, 1.16], [2.03, 6.36, 0.96], [7.31, 6.95, 5.71], [2.26, 6.21, 7.86], [3.82, 10.79, 10.56], [9.52, 1.94, 3.93], [3.33, 1.24, 4.94], [0.7, 7.47, 10.41], [10.94, 5.41, 0.32], [4.64, 4.14, 9.8], [9.16, 8.68, 6.61], [10.77, 1.01, 9.82], [5.37, 6.63, 9.61], [11.2, 10.49, 6.46], [7.6, 0.18, 4.73], [1.77, 0.98, 10.71], [9.55, 4.26, 5.05], [4.61, 6.63, 1.58], [6.23, 0.23, 0.64], [4.1, 1.64, 0.38], [9.21, 4.01, 7.52], [6.42, 5.35, 0.14], [2.57, 11.0, 1.5], [6.92, 9.25, 3.56], [4.35, 4.66, 7.28], [4.54, 3.56, 4.4], [7.14, 4.74, 9.01], [3.49, 8.2, 11.09], [0.29, 4.87, 6.7], [9.34, 10.56, 8.48], [7.09, 2.54, 3.69], [3.1, 6.26, 5.39], [6.8, 9.6, 6.22], [11.09, 7.69, 1.4], [0.52, 9.72, 2.7], [6.48, 2.76, 1.17], [7.24, 7.21, 1.94], [8.58, 11.32, 10.87], [11.33, 3.69, 3.15], [3.12, 10.55, 6.59], [2.6, 2.58, 2.84], [5.08, 10.7, 4.69], [7.02, 8.05, 8.15], [11.13, 8.59, 8.21], [8.73, 3.97, 2.42], [0.35, 7.43, 3.99], [6.32, 4.93, 2.69], [7.87, 9.53, 1.15], [9.4, 8.57, 3.08], [11.12, 2.38, 6.32], [4.62, 7.26, 7.19], [2.59, 10.28, 4.06], [0.18, 5.07, 9.24], [4.72, 9.09, 8.98], [7.7, 2.17, 8.77], [0.41, 3.11, 10.93], [2.23, 3.69, 8.38], [8.23, 0.56, 2.19], [1.98, 9.43, 9.3], [10.9, 9.88, 10.47], [4.94, 1.33, 2.81], [4.23, 2.03, 8.17]], "Si": [[6.61, 10.26, 4.77], [5.91, 5.15, 9.98], [7.61, 8.19, 6.6], [7.9, 8.59, 2.47], [3.59, 6.05, 6.86], [1.21, 4.95, 8.03], [10.85, 4.33, 10.49], [3.29, 7.41, 1.09], [5.48, 7.74, 8.47], [10.18, 9.68, 7.35], [10.4, 3.79, 6.41], [9.84, 3.57, 3.58], [3.9, 3.54, 8.44], [6.15, 6.09, 1.56], [2.14, 9.85, 2.57], [3.03, 0.46, 0.17], [3.89, 2.28, 3.74], [5.43, 1.51, 1.29], [0.49, 6.71, 0.43], [9.87, 11.04, 9.94], [7.77, 11.11, 0.89], [3.58, 11.03, 5.16], [8.1, 1.25, 3.65], [8.36, 3.6, 8.87], [7.15, 3.57, 2.41], [11.01, 8.3, 2.9], [0.47, 8.84, 9.63], [3.46, 9.34, 9.96], [0.26, 1.51, 11.16]]}}, "density": {"method": "The volume that VASP's r²SCAN+rVV10 gave after the learned potential's quench.", "known_error": "It was 4% from the measured density (root mean square) in 45 oxide glasses and dense films.", "g_per_cm3": 3.01}, "thermal_conductivity": {"method": "Calculated by the harmonic theory of Allen and Feldman, in r²SCAN+rVV10 without spin, by our plane-wave PAW DFT code. That relaxed the cell's atoms again at its volume, to 0.003 eV/Å, and found its force constants by perturbation theory, at 500 eV and Γ. They were interpolated to 4×4×4 wavevectors, with the long-ranged forces of the Born charges. A mode's diffusivity sums its couplings to the others by the heat flux, and we gave that sum's delta function a Gaussian's standard deviation of 1.4 meV, which is four spacings of the lower half of the modes. The modes have Bose–Einstein statistics, and the structure is frozen at every temperature. Anharmonicity, the long free paths of sound waves, any electrons' heat and a film's interfaces are left out.", "known_error": "It usually reads low, and it failed its check on films. For about 55 bulk oxide glasses at room temperature, it gave a median 0.8 of the measured value, and 0.65 to 1.1 for eight in ten. About a quarter of those were measured as diffusivities, which we multiplied by our own heat capacities. For 19 oxide and nitride films the median was 0.8 too, but that range was 0.5 to 1.6, and it predicted the changes between one laboratory's films no better than assuming none. In–Zn and In–Ga–Zn oxides read 0.45 to 0.75, and no oxide of Hf or Zr could be checked. Other temperatures are nearly unchecked, and the cold values can be much lower still, as Si₃N₄'s was at 100 K.", "at_300_k_w_per_m_k": 0.714, "along_x_y_and_z_at_300_k_w_per_m_k": [0.906, 0.687, 0.55], "by_temperature_w_per_m_k": {"100 K": 0.372, "150 K": 0.501, "200 K": 0.593, "250 K": 0.662, "300 K": 0.714, "400 K": 0.788, "500 K": 0.834, "600 K": 0.865}}, "dielectric_response": {"method": "Perturbation theory in r²SCAN+rVV10 by our DFT code, on a shifted 2×2×2 mesh, with the ions' part from the harmonic modes at Γ. One soft mode can dominate that part in a cell.", "known_error": "These weren't themselves checked against measurements. In 356 oxide cells both constants were a median 2% above those of a method in VASP, whose static constant erred by about 25% against measured oxides. That one was 1.6 to 1.8 times too high for five of nine films with much La or Zr, and only 0.4 to 0.6 of the four highest measured constants, those of Nb₂O₅, SrTa₂O₆, LaLuO₃ and a bismuth borate.", "electronic_dielectric_constant": 2.42, "static_dielectric_constant": 5.98, "mean_born_charges_e": {"Ba": 2.59, "O": -1.69, "Si": 3.2}}, "run_times": ["r²SCAN+rVV10 relaxation, perturbation theory with a field and Allen–Feldman sums in our DFT code (99 atoms): 426 s on 16 vCPUs (AMD EPYC)."]}